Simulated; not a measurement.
{"formula": "Cs2KUSe4", "space_group": "P2/m", "property": "effective masses", "method": {"name": "r²SCAN+rVV10 without spin–orbit coupling or phonons, as the bare bands' conductivity masses, averaged over each edge's carriers at 300 K", "program": "The DFT code and BoltzTraP2 26.3.1"}, "notes": ["A carrier's mass is the harmonic mean over directions.", "The distance to the next band is the least at one k-point, among the states within 0.1 eV of the edge.", "The moments are held in their order, which a real crystal may have lost at 300 K. Another order, even of nearly the same energy, can halve or double a heavy mass.", "Values are capped at 50 mₑ. A heavier mass is only rough, and the interpolation's noise can make it far too light.", "In reality an actinide's 5f bands are much changed by spin–orbit coupling and by correlation, which are left out, so the figures for any edge that is made of them are only a rough guide.", "The remaining notes are on the crystal's structure and ground state.", "A partly filled 5f shell has several states in r²SCAN, and a calculation can end in one that is up to 0.1 eV per atom above the lowest, with another gap and another ranking of the magnetic orders.", "The ground state's moments on uranium are the spins alone, without the orbital moments that spin–orbit coupling brings. The real moments on uranium, and their order, may be quite different, or they may vanish.", "r²SCAN puts the filled 5f levels of uranium too high and the empty ones too low, so the real gap may be much wider than r²SCAN's.", "With spin–orbit coupling a gap in r²SCAN+rVV10 is usually too narrow, so it needn't be nearer the real one than the gap without.", "r²SCAN+rVV10 can choose the wrong magnetic order, or give one to a crystal that really has none."], "caution": "Some of these results are doubtful; see the notes after them.", "values": {"electron_mass_mₑ": 7.8, "electron_masses_by_direction_mₑ": {"along b": 2.9, "at 2° from [101]": 26, "at 7° from [10−1]": "over 50"}, "electron_density_of_states_mass_mₑ": 11, "effective_density_of_conduction_states_at_300_K_per_cm3": 9.8e+20, "distance_to_the_next_conduction_band_of_its_spin_eV": 0.0, "hole_mass_mₑ": 1.3, "hole_masses_by_direction_mₑ": {"along c": 1.0, "along b": 1.1, "normal to the bc plane": 2.2}, "hole_density_of_states_mass_mₑ": 1.2, "effective_density_of_valence_states_at_300_K_per_cm3": 3.4e+19, "distance_to_the_next_valence_band_of_its_spin_eV": 0.15}, "structure": {"cell": {"a": 7.902, "b": 4.367, "c": 8.554, "beta": 106.92}, "sites": [["Cs", "1a", 0, 0, 0], ["Cs", "1e", 0.5, 0.5, 0], ["K", "1f", 0, 0.5, 0.5], ["U", "1g", 0.5, 0, 0.5], ["Se", "2m", 0.2852, 0, 0.6895], ["Se", "2n", 0.3046, 0.5, 0.3164]], "relaxed_in": "r²SCAN+rVV10", "starting_structure": "a calculated one from the Alexandria database"}, "ground_state": {"method": "r²SCAN+rVV10", "program": "dft", "energy_above_hull_meV_per_atom": 20, "magnetic_order": "antiferromagnetic"}, "notes_on_the_results": {"notes": ["Electrons: 2.93 mₑ along b, 25.5 at 2° from [101] and 270 at 7° from [10−1], with a harmonic mean of 7.80. Their density-of-states mass, with all bands and valleys, is 11.5 mₑ. At the edge's own wavevector, the next band of its spin lies 0.25 eV higher. Among the states within 0.1 eV of the edge, that vertical distance falls to zero.", "The gap of these bands, 0.88 eV, is well under HSE06's, 1.67, so their edges may be other states than the real ones, or have other shapes.", "The magnetic cell is twice as large as the crystal's primitive cell. That folds the bands, so the next band can be the same one, brought from another wavevector."], "on_the_method": {"known_error": "We have no test on magnets or on bands as narrow as its electrons', whose masses depend strongly on the functional, and whose real carriers often hop as small polarons."}}, "run_times": {"this_property": ["r²SCAN+rVV10 single point with band energies, 5 runs (16 atoms, 72 k-points, spin-polarised): from 41 s (bands at 40 k-points) to 2.7 min (bands at 320 k-points) on 16 vCPUs (Intel Xeon), summing to 9.1 min.", "BoltzTraP2, band interpolation and Boltzmann transport (16 atoms, 14 bands, 543 irreducible k-points): 5 s on 4 vCPUs (Intel Xeon).", "Together these used 2.4 vCPU-hours."]}}